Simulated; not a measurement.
{"formula": "Cs3Eu(AsO4)2", "space_group": "P2_1/m", "property": "relaxed structure and formation energy", "method": {"name": "r²SCAN", "program": "dft", "known_error": "On oxides and halides in our tests, it missed measured formation enthalpies by 0.07 eV per atom and volumes by 1% on average. Its competing phases and elements may have used any of our builds. Put on one zero, their energies agreed within 0.13 meV per atom in nine of ten, but about one magnetic run in fifty ended in another state."}, "notes": ["A learned potential took the relaxation's first steps, and DFT finished it. No distortion of lower symmetry was looked for, except any that an order of spins or orbitals brings, so the crystal may be unstable against one.", "The hull is built from a list of measured and predicted phases of these elements, in the same method. Most of those were relaxed by a learned potential and then loosely by DFT, which in a few left the potential's cell as it was.", "A label such as Cs1 counts that element's sites, in the structure's order.", "r²SCAN puts Eu's filled 4f levels too high, which narrows the gap of a compound of divalent Eu or closes it, and its volume can be 5% too small. It also binds trivalent Eu too weakly, by about 0.6 eV for each Eu atom beyond its usual error, in our test against measurement.", "Beside the open 4f shell of trivalent Ce, Eu or Yb, the gap in r²SCAN usually opens at the 4f levels, and was 4 to 8 times too narrow in our tests on five oxides.", "r²SCAN can choose the wrong magnetic order, or give one to a crystal that really has none."], "caution": "Some of these results are doubtful; see the notes after them.", "values": {"formation_energy_eV_per_atom": -2.078, "energy_above_hull_meV_per_atom": 0, "cohesive_energy_eV_per_atom": 4.41, "band_gap_eV": 0.68, "gap_is_direct": true, "least_direct_gap_eV": 0.68, "density_g_per_cm3": 5.05, "volume_Å3_per_atom": 19.46, "magnetic_order": "ferromagnetic", "kind_of_order_is_decided_in_this_method": false, "net_moment_μB_per_formula_unit": 6.0, "dimensions_of_bonding": 3, "is_polar": false, "nearest_neighbours_Å": {"As–O": 1.66, "Eu–O": 2.3, "Cs–O": 2.89}, "neighbours": {"Cs1": "11 O at 3.21 to 3.65 Å [1 more O at 4.03 Å]", "Cs2": "7 O at 2.89 to 3.16 Å [2 more O at 3.72 Å]", "Cs3": "11 O at 2.91 to 3.71 Å [2 more O at 3.85 Å]", "Eu": "6 O (2 at 2.30, 1 at 2.31 and 3 at 2.32 Å) [EuO₆ octahedron]", "As1 and As2": "4 O at 1.66 to 1.70 Å [AsO₄ tetrahedron]", "O1": "1 As at 1.66 Å and 6 Cs (2 at 2.91 to 3.21 and 4 at 3.62 to 3.71 Å)", "O2": "1 As at 1.70 Å, 1 Eu at 2.31 Å and 4 Cs (2 at 3.18, 1 at 3.56 and 1 at 3.64 Å)", "O3": "1 As at 1.70 Å, 1 Eu at 2.32 Å and 3 Cs (2 at 3.12 and 1 at 3.50 Å)", "O4": "1 As at 1.67 Å and 4 Cs (1 at 2.89, 1 at 3.50 and 2 at 3.51 Å)", "O5": "1 As at 1.70 Å, 1 Eu at 2.32 Å and 3 Cs (1 at 3.13, 1 at 3.15 and 1 at 3.41 Å)", "O6": "1 As at 1.70 Å, 1 Eu at 2.30 Å and 4 Cs (2 at 3.16 to 3.18 and 2 at 3.65 to 3.72 Å)"}, "shortest_distances_of_other_pairs_Å": {"Cs–As": 3.44}, "lowest_mixture_of_other_formulas": [{"formula": "Cs3AsO4", "space_group": "Pnma", "share_of_atoms": 0.571, "formation_energy_eV_per_atom": -1.858, "structure_is_from": "the Materials Project"}, {"formula": "EuAsO4", "space_group": "I4_1/a", "share_of_atoms": 0.429, "formation_energy_eV_per_atom": -2.302, "structure_is_by_analogy": true}], "energy_above_that_mixture_meV_per_atom": -30}, "structure": {"cell": {"a": 8.542, "b": 6.066, "c": 10.515, "beta": 89.64}, "sites": [["Cs", "2e", 0.0041, 0.25, 0.2641], ["Cs", "2e", 0.2443, 0.25, 0.9192], ["Cs", "2e", 0.7443, 0.25, 0.5855], ["Eu", "2e", 0.5118, 0.25, 0.2489], ["As", "2e", 0.2771, 0.25, 0.5799], ["As", "2e", 0.7152, 0.25, 0.9124], ["O", "2e", 0.0836, 0.25, 0.5621], ["O", "2e", 0.3632, 0.25, 0.4332], ["O", "2e", 0.6724, 0.25, 0.0707], ["O", "2e", 0.9084, 0.25, 0.8893], ["O", "4f", 0.3335, 0.0212, 0.6614], ["O", "4f", 0.3625, 0.5209, 0.1562]], "relaxed_in": "r²SCAN", "before_relaxation": {"source": "a guess, made by putting other elements into another crystal's structure, and relaxing or resizing it with learned potentials", "space_group": "P2_1/m", "cell": {"a": 8.71, "b": 6.15, "c": 10.415, "beta": 92.32}, "sites": [["Cs", "2e", 0.0047, 0.25, 0.2155], ["Cs", "2e", 0.2671, 0.25, 0.9186], ["Cs", "2e", 0.7954, 0.25, 0.5779], ["Eu", "2e", 0.5211, 0.25, 0.2565], ["As", "2e", 0.2955, 0.25, 0.5721], ["As", "2e", 0.7082, 0.25, 0.9073], ["O", "2e", 0.1216, 0.25, 0.4972], ["O", "2e", 0.4336, 0.25, 0.4604], ["O", "2e", 0.6487, 0.25, 0.0618], ["O", "2e", 0.9019, 0.25, 0.9055], ["O", "4f", 0.3126, 0.0246, 0.669], ["O", "4f", 0.3617, 0.5215, 0.1681]]}}, "notes_on_the_results": {"notes": ["The lowest orders that were compared lie within 1 meV per magnetic atom of each other, so in this method the crystal would order only below about 10 K, if at all, unless other pairs of spins couple more strongly.", "The crystal's relaxation moved far from the starting structure.", "Through its 6 O, Eu shares corners with 6 As. Through its 4 O, each As shares corners with 3 Eu. That count leaves out Cs.", "The formation energy is relative to bcc Cs, distorted bcc Eu (antiferromagnetic in r²SCAN), black As (not its usual form) and O₂ molecules.", "The EuAsO₄ in the mixture lies 9 meV per atom below a measured form, which is in space group I4_1/amd (COD 8103016).", "Its Eu has a moment of about 6 μB, which marks it as trivalent, or nearly so. The real trivalent ion has no moment in its ground state, since its orbital moment, which is left out here, cancels its spin. r²SCAN also puts its one empty majority-spin 4f level at or just above the Fermi level, which closes any real gap or makes it far too narrow.", "The magnetic order is undecided, since the lowest states are too close to rank with confidence.", "The gap depends on the order: in r²SCAN and on the same k-points, another state, with opposed spins and no net moment, has a gap that is 0.09 eV wider.", "The band gap is direct, at the zone-boundary point k = (0.5, 0, 0). Both edges of the gap belong to the majority spin. Here k is in the reciprocal axes of the conventional cell."]}, "run_times": {"relaxation_and_ground_state": ["The learned potential PET-OMat, first guess at the structure, which DFT may not use (28 atoms): 14 s on 4 vCPUs (AMD EPYC).", "r²SCAN single point, 18 runs (spin-polarised): from 22 s (28 atoms, 48 k-points, light settings) to 65 s (56 atoms, 36 k-points) on 16 vCPUs (Intel Xeon), summing to 11 min.", "r²SCAN relaxation (28 atoms, 48 k-points, spin-polarised, 11 steps): 2.0 min on 16 vCPUs (Intel Xeon).", "r²SCAN single point with band energies, 3 runs (28 atoms, 72 k-points, spin-polarised): from 69 s (bands at 10 k-points) to 3.0 min (bands at 102 k-points) on 16 vCPUs (Intel Xeon), summing to 5.5 min.", "Together these used 5.0 vCPU-hours."]}}